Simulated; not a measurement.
{"fragment": "Rh(hfac)(CO)2", "formula": "RhC7HO4F6", "covered_by": "Si*, 8 in the cell, or 4.5 a nm²", "abbreviations": {"hfac": "hexafluoroacetylacetonate, C5HO2F6"}, "face": "Rh(211)", "about": "Part of a network of reactions for the thermal atomic layer deposition of Rh on itself. The slab was cut from the crystal at rev-vdW-DF2's lattice (a = 3.811 Å), and is 8.4 Å thick, with its lowest 50% of atoms held. It has (111) terraces three atoms wide, between (100) steps. In rev-vdW-DF2's tests of this slab with Cl, CO and an adatom, a finer k-mesh than the energies' moved an energy of adsorption by up to 0.02 eV (1.3%), a wider cell (where the site was the same) by 0.006 eV (0.4%), and more held layers by 0.03 eV (1.7%), where the percentages are of those energies' mean size. The clean slab has no moment in rev-vdW-DF2, but r²SCAN+rVV10 has a magnetic state that is 2 meV an atom lower, which isn't used.", "method": "Plane-wave PAW DFT in our DFT code. rev-vdW-DF2 made the structures and vibrations, from starts that learned potentials proposed, and r²SCAN+rVV10, optB88-vdW and RPBE are single points on those structures. optB88-vdW is close kin to rev-vdW-DF2, so their agreement shows little. RPBE has no dispersion, so it binds large fragments too weakly, to the slab and to each other. A star marks what is adsorbed. Energies are electronic, with no zero-point energy unless they say so. PET-MAD ran with D3 dispersion. The slab is Rh120, with its lowest 60 atoms held, in a cell of 1.78 nm² by 25 Å, with a dipole correction. Its k-mesh is 2×2 shifted for structures and 2×2 shifted for energies, which are extrapolated from a Gaussian smearing of 0.2 eV. Each energy had a search for lower electronic states. rev-vdW-DF2's also tested for a magnet, and the other methods have spin only where it found one. In a bond or a structure the slab's atoms are marked (s) and the layer's (l), and z is from the slab's highest atom under the layer alone. Atoms count as bonded within 1.22 times the sum of their covalent radii plus 0.1 Å, and hollows of different stacking aren't told apart. Wavenumbers are with the slab held still, so by the reduced mass the stretch of a bond to one of its atoms is too low, by up to about half where that atom is much the lighter. The layer is held still too, so the stretch of a heavy atom's bond to one of its light atoms can be several times too low. The layer serves as the surface. Its atoms stay near their places in the lowest arrangement found in which all touch the slab, and none of the slab's moves by over about 1.8 Å. Each energy is taken against that layer alone. Whatever the equation names is added to the whole layer. Whether such a layer would form, or last at a process's temperature, isn't tested here.", "the_layer_alone_in_rev-vdW-DF2": {"copies_by_their_bonds": {"Si to 5 Rh": 8}, "contacts_of_bonding_length_between_copies": {"Si–Si": 6}}, "known_errors": ["Against 9 binding energies of H, O and small molecules on Ru, Rh and Ir, derived from measurements, the mean absolute error was 0.33 eV (29% of the mean size) in rev-vdW-DF2, 0.49 (43%) in r²SCAN+rVV10, 0.33 (29%) in optB88-vdW and 0.29 (25%) in RPBE. In rev-vdW-DF2, all of them were too strong. RPBE's error is mostly that of NH₃ and two alkanes, which it binds too weakly or not at all. In rev-vdW-DF2, 7 differences between them of over 0.2 eV (0.61 on average) were 25% off, and 100% had the right sign. So rev-vdW-DF2 missed our pass mark (0.2 eV and 25%, with differences under 50% off and 85% right in sign). Trends between faces are barely tested. No measured case had a halogen, a precursor or a large ligand, or was on Mo or a compound.", "In all 26 whole reactions that were checked against tabulated enthalpies (of metal halides, carbonyls and RuO₄), all four methods put the way from the gaseous precursor to the film too far uphill, by a mean 1.6 to 1.9 eV a molecule (47% to 57% of the mean size). Their spread doesn't show this error, and how it's shared among the steps is unknown.", "That check is of clean faces. Among spectators only two values were checked, water's binding among O on Ru and CO's barrier to burning among O on Rh (with 0.44 of a layer, against the measured 0.5), and the mean absolute error was 0.18 eV (20% of the mean size) in rev-vdW-DF2, 0.33 (37%) in r²SCAN+rVV10, 0.18 (21%) in optB88-vdW and 0.27 (30%) in RPBE. These are too few for a pass.", "A lower arrangement may exist. A fragment that is no step's reactant has seldom had such a start.", "Of 161 random states and tops on covered faces, a search twice as long from another seed found one lower by over 0.1 eV for 29 (18%), by 1.12 eV at most, and only a higher one for 25. It found one for 1 of the 2 that had none.", "In 14 random cases with no spin in the narrower cells, VASP's r²SCAN+rVV10 gave the saddles' heights over their two ends within 0.008 eV of this program's on average (1.0% of their mean size), and 0.04 eV at worst."], "search": "The learned potential PET-MAD relaxed 112 starts, and then 96 changes to the lowest. The starts brought the free molecule down onto the layer, and as that could bond its centre to the surface, 72 more were docked. Another learned potential relaxed the lowest again, with more starts. DFT relaxed 2 of the proposed structures.", "reaction": "Rh(hfac)(CO)2(g) → Rh(hfac)(CO)2*", "its_energy_eV": {"covered": {"rev-vdW-DF2": -3.4, "r²SCAN+rVV10": -4.34, "optB88-vdW": -3.33, "RPBE": -0.41, "range": "3.93 eV, 137% of their mean size (1.01 eV without RPBE)", "signs": "agree"}, "clean": {"rev-vdW-DF2": -4.04, "r²SCAN+rVV10": -4.8, "optB88-vdW": -4.08, "RPBE": -1.51}}, "rise_from_the_clean_face_eV": {"rev-vdW-DF2": 0.64, "r²SCAN+rVV10": 0.46, "optB88-vdW": 0.75, "RPBE": 1.1, "range": "0.64 eV, 87% of their mean size (0.29 eV without RPBE)", "signs": "agree"}, "in_rev-vdW-DF2": {"bonded": "Rh to 1 Rh and 2 Si; C to 1 Rh (×3); O to 1 Rh; O to 2 Rh; C to 1 Si; O to 1 Si", "bonded_on_the_clean_face": "Rh to 5 Rh; C to 1 Rh (×4); O to 1 Rh", "bonds_to_the_slab_Å": {"Rh1–Si(l)": [2.3, 2.88], "Rh1–Rh(s)": [2.77], "C4–Rh(s)": [1.96], "O5–Rh(s)": [2.31], "O6–Rh(s)": [2.28, 2.33], "C7–Rh(s)": [2.12], "C8–Rh(s)": [2.15], "C10–Si(l)": [2.01], "O11–Si(l)": [1.7]}, "own_bonds_Å": {"Rh1–C2": 1.88, "C2–O3": 1.15, "Rh1–C4": 1.94, "C4–O5": 1.21, "Rh1–O6": 2.27, "O6–C7": 1.38, "C7–C8": 1.5, "C8–C10": 1.53, "C10–O11": 1.44, "C10–C12": 1.53, "C12–F13": 1.35, "C12–F14": 1.35, "C12–F15": 1.36, "C7–C16": 1.54, "C16–F17": 1.36, "C16–F18": 1.36, "C16–F19": 1.35}, "bader_charge_e": -2.43, "bader_charges_e": {"Rh1": 0.17, "C2": 0.99, "O3": -1.09, "C4": 0.74, "O5": -1.08, "O6": -1.01, "C7": 0.47, "C8": -0.09, "C10": -0.03, "O11": -1.29, "C12": 1.75, "F13": -0.62, "F14": -0.63, "F15": -0.63, "C16": 1.74, "F17": -0.61, "F18": -0.64, "F19": -0.64}, "work_function_eV": {"the_layer_alone": 5.2, "with_it": 5.6}, "structure_Å": "Rh1 0.00 0.00 1.76; C2 -0.50 -0.61 3.47; O3 -0.78 -1.10 4.47; C4 1.48 -1.17 1.29; O5 2.34 -1.72 1.95; O6 1.33 1.80 1.38; C7 1.39 3.15 1.67; C8 0.14 3.98 1.52; H9 0.28 4.95 2.02; C10 -1.26 3.46 1.87; O11 -1.41 2.02 1.82; C12 -1.75 3.89 3.25; F13 -1.01 3.39 4.26; F14 -3.03 3.51 3.46; F15 -1.71 5.25 3.35; C16 2.21 3.36 2.95; F17 1.64 2.70 4.00; F18 3.47 2.88 2.84; F19 2.29 4.67 3.30; Rh(s) 1.18 -0.79 -0.61; Si(l) -2.08 1.43 0.37; Si(l) -1.43 -1.27 0.49; Rh(s) 3.75 -1.57 0.13; Rh(s) 0.63 1.90 -0.79; Rh(s) 3.06 1.11 -0.03; Rh(s) 2.49 3.73 -0.04; Rh(s) 0.04 4.55 -0.55; Si(l) -2.45 4.14 0.40"}, "notes": ["Rh(hfac)(CO)2* is bound differently on the clean face (Rh to 5 Rh; C to 1 Rh (×4); O to 1 Rh), so the two faces' values are of unlike states."], "run_times": ["a search for a fragment's layers with the learned potential PET-MAD (162 atoms): 6,352 s on 16 vCPUs (Intel Xeon).", "anneals by molecular dynamics, and relaxations with a learned potential, and not DFT (128 atoms): 90 s on one shared H100.", "relaxations with a learned potential, and not DFT, 2 runs (128 to 147 atoms): 1 to 65 s each on one shared H100.", "rev-vdW-DF2 relaxation of a slab in our DFT code, 6 runs (128 to 147 atoms): 144 to 657 s each on 16 vCPUs (AMD EPYC, Intel Xeon).", "rev-vdW-DF2 single point on a slab in our DFT code, with a search for lower electronic states, 3 runs (128 to 147 atoms): 179 to 1,433 s each on 16 vCPUs (AMD EPYC, Intel Xeon).", "a search for a fragment's poses with the learned potential PET-MAD (147 atoms): 3,642 s on 16 vCPUs (AMD EPYC).", "r²SCAN+rVV10 single point on a slab in our DFT code, with a search for lower electronic states, 2 runs (128 to 147 atoms): 485 to 871 s each on 16 vCPUs (Intel Xeon).", "optB88-vdW single point on a slab in our DFT code, with a search for lower electronic states, 2 runs (128 to 147 atoms): 111 to 114 s each on 16 vCPUs (AMD EPYC, Intel Xeon).", "RPBE single point on a slab in our DFT code, with a search for lower electronic states, 2 runs (128 to 147 atoms): 79 to 253 s each on 16 vCPUs (AMD EPYC, Intel Xeon).", "rev-vdW-DF2 force constants of an adsorbate by finite differences in our DFT code, 4 runs (147 atoms): 1,651 to 3,109 s each on 16 vCPUs (AMD EPYC, Intel Xeon)."]}